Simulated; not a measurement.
{"property": "hyperfine couplings of a paramagnetic defect, as ESR and ENDOR would see them", "host": "wurtzite AlN", "formula": "AlN", "defect": "Y on a site of Al next to a vacancy of Al", "symbol": "Y_Al–v_Al", "charge": -1, "spin_S": "1", "method": "Every coupling is calculated by DFT, and not measured, in the plane-wave PAW program VASP 6.6.1 (a patched build), with the tensors as in Szász, Hornos, Marsman and Gali (Phys. Rev. B 88, 075202). Each is under its method's name: the screened hybrid HSE06; DD-PBE0, an unscreened hybrid with a share of 1/ε∞ = 0.236 of exact exchange (with ε∞ from r²SCAN in our DFT code); the meta-GGA r²SCAN; or the GGA PBEsol. With less exact exchange a trapped carrier tends to spread further. The cell has 160 sites, on r²SCAN's lattice from our DFT code, with the Γ point alone, a cutoff of 400 eV and the PAW files Al_GW, N and Y_sv. The starting structure and the spin came from an earlier search over sites, shapes and spins, in r²SCAN and HSE06 in our DFT code. HSE06 relaxed it at that spin, aiming at forces under 0.05 eV/Å. Each method was then made self-consistent at that one structure and spin, from HSE06's orbitals. To show the one k-point's error, which is probably smaller in the hybrids, PBEsol was also run on a 2×2×2 Monkhorst–Pack mesh. The contact term includes VASP's perturbative term for the core's polarisation at N, which VASP finds with a GGA's potential in every method. It leaves out the frozen core's polarisation at Al and Y. No zero-field splitting is given, since this method can't give one for spins on heavier atoms or on separate anions. The calculation is scalar-relativistic, with no spin–orbit coupling, and so has no g shift and no orbital term. It has no vibrations either. Nuclear spins, moments and abundances are from EasySpin's table, after Stone (IAEA INDC(NDS)-0658 and 0650).", "lab_check": "For nuclei other than transition-metal guests' own, the method passed its check against 73 measured couplings of 45 centres: HSE06's median error in a coupling's size was 7%, with 65 within 30%. DD-PBE0's was 7%, r²SCAN's 10% and PBEsol's 19%. HSE06's median error in 16 measured quadrupole couplings' sizes was 8%, and 58 of 71 centres had the point group of their source's model. Signs weren't checked, and many of the measured values were read from abstracts or from others' tables. Another 8 measured centres have no finished calculation.", "known_error": "In tests in HSE06 on a few centres, the largest coupling of the atom with the most spin changed by up to 7% in a cell twice as large (5 centres, in SiC, AlN, Si₃N₄ and HfO₂), by up to 3% with a higher cutoff and finer grids (9 centres), and by under 1% when relaxed further (10). In the first two of those tests, weaker couplings changed by up to 11% and 6%. All of those were at the Γ point. For five more centres in smaller cells of InGaZnO₄, In₂O₃ and ZnO, three of them at a mean-value point, the higher cutoff and finer grids changed none by over 4%. In narrower gaps the spin reaches further, and the errors are larger: for Se⁺ in Si, in PBEsol, 512 sites on a mesh changed the nearest Si's coupling by about 20%, and a weaker one by over a factor of two. Each PAW file was tested on a few small radicals or free ions, against all-electron X2C in PySCF in the same functional, with the coupling's operator by our own code. Each isotope below has VASP's error in a for the worst test with s-like spin, and for the worst with pure p or d spin, whose a comes from polarisation alone, where there was such a test. Those errors are percentages of the all-electron HSE06 value, and a positive one lies on the side away from zero. With p or d spin, much of r²SCAN's and PBEsol's difference from HSE06 in a is this error in the core's treatment, so b and the atoms' spins compare the functionals more fairly. The field gradients weren't tested in that way. Quadrupole couplings of B, Zn, Ga, Ge and In may be somewhat off. Searching 61 defects again, with three times the random moves, found a lower state at 7 of their 183 stable charges (4%).", "definitions": "Couplings are for H = S·A·I, with the state's whole spin S, and include the sign of the isotope's magnetic moment. The isotropic part a is the contact term. The axial part b is half of the dipolar principal value of largest size, so an axial tensor has a + 2b along its axis and a − b across it. At g = 2, 28.0 MHz splits a line by 1 mT. Vzz is the electric field gradient's principal value of largest size, and η is |Vxx − Vyy|/|Vzz|. In the methods other than HSE06, b and Vzz are from the principal values whose axes lie nearest to HSE06's. An atom's spin is the net spin, in electrons, of all the space that is nearer to it than to any other atom, so a vacancy's is shared among its neighbours. The parts by angular momentum are those within its PAW sphere, which misses much of a diffuse orbital and can take in some of a neighbour's. Places are in Å from the defect's middle. They and the axes are in the Cartesian frame of the primitive cell below. A small v is a vacancy.", "notes": ["The quadrupole coupling of Al may be somewhat too small, through its PAW file."], "structure_in_HSE06": {"in_words": "One Y lies 0.44 Å from a 4-fold site of Al, with 5 N at 2.10 to 2.59 Å. A 4-fold site of Al is empty, 2.65 Å from the Y.", "atoms_as_element_x_y_z_spin": ["Y 0.71 -0.42 1.04 0.00", "N -1.09 0.64 0.87 0.23", "N 1.04 -0.60 -1.52 0.01", "N -2.47 -0.59 -1.68 0.77", "N -0.73 2.46 -1.68 0.77", "N 2.63 0.58 0.77 0.00", "N 0.83 -2.58 0.76 0.00", "N 0.82 -0.47 3.40 0.00"]}, "spin_on_all_atoms_by_element": {"HSE06": {"Al": 0.01, "N": 1.98, "Y": 0.0}, "DD-PBE0": {"Al": 0.01, "N": 1.98, "Y": 0.01}, "r²SCAN": {"Al": 0.01, "N": 1.99, "Y": 0.01}, "PBEsol": {"Al": 0.05, "N": 1.94, "Y": 0.01}, "PBEsol on the mesh": {"Al": 0.05, "N": 1.94, "Y": 0.01}}, "isotopes": {"⁸⁹Y": {"I": "1/2", "γ/2π_MHz/T": -2.095, "natural_abundance_percent": 100.0, "tests_on_radicals": {"with pure d spin": "none", "with s-like spin": {"all_electron_a_in_HSE06_MHz": -782, "VASP's_error_percent": {"HSE06": 3, "r²SCAN": 4, "PBEsol": 3}}, "VASP's_error_in_b_in_HSE06_percent": 8}}, "¹⁴N": {"I": "1", "γ/2π_MHz/T": 3.078, "Q_barn": 0.02044, "natural_abundance_percent": 99.632, "tests_on_radicals": {"with s-like spin": {"all_electron_a_in_HSE06_MHz": 127, "VASP's_error_percent": {"HSE06": 2, "r²SCAN": 13, "PBEsol": 5}}, "with pure p spin": {"all_electron_a_in_HSE06_MHz": 26.2, "VASP's_error_percent": {"HSE06": 6, "r²SCAN": 67, "PBEsol": 22}}, "VASP's_error_in_b_in_HSE06_percent": 3}}, "²⁷Al": {"I": "5/2", "γ/2π_MHz/T": 11.103, "Q_barn": 0.1466, "natural_abundance_percent": 100.0, "tests_on_radicals": {"with s-like spin": {"all_electron_a_in_HSE06_MHz": 640, "VASP's_error_percent": {"HSE06": -1, "r²SCAN": -5, "PBEsol": 0}}, "with pure p spin": {"all_electron_a_in_HSE06_MHz": -118, "VASP's_error_percent": {"HSE06": 4, "r²SCAN": 11, "PBEsol": -4}}, "VASP's_error_in_b_in_HSE06_percent": 0}}}, "about_the_shells": "No symmetry was imposed on the runs. The approximate point group has those of the crystal's operations that keep the nearby atoms within 0.07 Å (0.2 Å in a flexible network, if its bonds match), and the main spins and their couplings within 15%, in HSE06 or on a mesh if one was run. Spins and tensors are averaged over it, since the supercell and its k-point often have less symmetry than the defect. Where they split like nuclei by more than that, the group found is too low. A shell is the nuclei of one element that lie about as far from the defect's middle and whose principal values match within about 5% of the largest, by symmetry or by chance. Its values are their mean, and its place, neighbours and axis are those of one of them. Only the defect's own atoms, those with the most spin and the most strongly coupled are given, and none that lies nearly as close to the defect's image in the next cell. The values are for one frozen structure, whose spin can be gathered on fewer atoms than ESR finds. A real centre that hops or tunnels between like distortions shows their average, and one on another of the host's sites may differ.", "approximate_point_group": "Cs", "shells": [{"nucleus": "⁸⁹Y", "count": 1, "role": "the defect's own", "place_Å": "0.71 -0.42 1.04", "from_the_nearest_atom_with_the_most_spin_Å": 4.19, "neighbours": "5 N at 2.10 to 2.59 Å", "spin_on_each_atom": {"HSE06": 0.004, "DD-PBE0": 0.005, "r²SCAN": 0.007, "PBEsol": 0.015, "PBEsol on the mesh": 0.014}, "spin_in_its_sphere_in_HSE06": {"p": 0.004, "d": 0.005, "f": 0.001}, "isotropic_a_MHz": {"HSE06": 1.0, "DD-PBE0": 0.99, "r²SCAN": 0.87, "PBEsol": 1.3, "PBEsol on the mesh": 1.05}, "axial_b_MHz": {"HSE06": -0.48, "DD-PBE0": -0.49, "r²SCAN": -0.73, "PBEsol": -1.18, "PBEsol on the mesh": -1.16}, "principal_values_in_HSE06_MHz": [1.57, 1.38, 0.05], "axis_of_b_in_HSE06": "-0.64 0.37 0.67"}, {"nucleus": "¹⁴N", "count": 2, "role": "the one with the most spin in HSE06", "place_Å": "-2.47 -0.59 -1.68", "neighbours": "3 Al at 1.86 to 1.88 Å", "spin_on_each_atom": {"HSE06": 0.769, "DD-PBE0": 0.766, "r²SCAN": 0.728, "PBEsol": 0.633, "PBEsol on the mesh": 0.633}, "spin_in_its_sphere_in_HSE06": {"s": 0.021, "p": 0.488}, "isotropic_a_MHz": {"HSE06": 15.6, "DD-PBE0": 15.3, "r²SCAN": 25.1, "PBEsol": 10.7, "PBEsol on the mesh": 10.7}, "core's_part_of_a_in_HSE06_MHz": -17.5, "axial_b_MHz": {"HSE06": 17.6, "DD-PBE0": 17.5, "r²SCAN": 16.9, "PBEsol": 14.2, "PBEsol on the mesh": 14.2}, "principal_values_in_HSE06_MHz": [50.8, -2.08, -1.89], "axis_of_b_in_HSE06": "0.80 0.48 0.36", "quadrupole_coupling_eQVzz/h_MHz": {"HSE06": 5.05, "DD-PBE0": 5.03, "r²SCAN": 4.74, "PBEsol": 3.95, "PBEsol on the mesh": 3.96}, "η_in_HSE06": 0.03}, {"nucleus": "¹⁴N", "count": 1, "place_Å": "-1.09 0.64 0.87", "from_the_nearest_atom_with_the_most_spin_Å": 3.16, "neighbours": "2 Al at 1.78 to 1.79 Å and 1 Y at 2.10 Å", "spin_on_each_atom": {"HSE06": 0.232, "DD-PBE0": 0.234, "r²SCAN": 0.275, "PBEsol": 0.325, "PBEsol on the mesh": 0.338}, "spin_in_its_sphere_in_HSE06": {"s": 0.01, "p": 0.156}, "isotropic_a_MHz": {"HSE06": 11.0, "DD-PBE0": 10.9, "r²SCAN": 14.3, "PBEsol": 9.58, "PBEsol on the mesh": 10.1}, "core's_part_of_a_in_HSE06_MHz": -5.49, "axial_b_MHz": {"HSE06": 5.26, "DD-PBE0": 5.3, "r²SCAN": 6.15, "PBEsol": 6.88, "PBEsol on the mesh": 7.17}, "principal_values_in_HSE06_MHz": [21.5, 6.12, 5.41], "axis_of_b_in_HSE06": "0.24 -0.14 0.96", "quadrupole_coupling_eQVzz/h_MHz": {"HSE06": 2.39, "DD-PBE0": 2.41, "r²SCAN": 2.64, "PBEsol": 2.92, "PBEsol on the mesh": 3.03}, "η_in_HSE06": 0.91}, {"nucleus": "²⁷Al", "count": 2, "place_Å": "-2.32 3.14 -0.99", "from_the_nearest_atom_with_the_most_spin_Å": 1.86, "neighbours": "4 N at 1.86 to 1.89 Å", "spin_on_each_atom": {"HSE06": -0.004, "DD-PBE0": -0.003, "r²SCAN": -0.005, "PBEsol": -0.001, "PBEsol on the mesh": -0.001}, "spin_in_its_sphere_in_HSE06": {"s": -0.003, "p": -0.005, "d": 0.003}, "isotropic_a_MHz": {"HSE06": -14.1, "DD-PBE0": -14.0, "r²SCAN": -14.1, "PBEsol": -11.5, "PBEsol on the mesh": -11.4}, "axial_b_MHz": {"HSE06": 0.44, "DD-PBE0": 0.44, "r²SCAN": 0.32, "PBEsol": 0.35, "PBEsol on the mesh": 0.34}, "principal_values_in_HSE06_MHz": [-14.6, -14.5, -13.3], "axis_of_b_in_HSE06": "0.84 -0.18 -0.52", "quadrupole_coupling_eQVzz/h_MHz": {"HSE06": 3.38, "DD-PBE0": 3.38, "r²SCAN": 3.25, "PBEsol": 3.35, "PBEsol on the mesh": 3.33}, "η_in_HSE06": 0.74}, {"nucleus": "²⁷Al", "count": 2, "place_Å": "0.89 3.11 -1.01", "from_the_nearest_atom_with_the_most_spin_Å": 1.86, "neighbours": "4 N at 1.86 to 1.90 Å", "spin_on_each_atom": {"HSE06": 0.0, "DD-PBE0": 0.0, "r²SCAN": -0.001, "PBEsol": 0.002, "PBEsol on the mesh": 0.003}, "spin_in_its_sphere_in_HSE06": {"s": -0.003, "p": -0.005, "d": 0.004}, "isotropic_a_MHz": {"HSE06": -13.5, "DD-PBE0": -13.4, "r²SCAN": -13.5, "PBEsol": -10.7, "PBEsol on the mesh": -10.6}, "axial_b_MHz": {"HSE06": 0.59, "DD-PBE0": 0.6, "r²SCAN": 0.49, "PBEsol": 0.53, "PBEsol on the mesh": 0.53}, "principal_values_in_HSE06_MHz": [-14.2, -14.0, -12.4], "axis_of_b_in_HSE06": "0.88 0.10 0.46", "quadrupole_coupling_eQVzz/h_MHz": {"HSE06": -3.23, "DD-PBE0": -3.23, "r²SCAN": -3.25, "PBEsol": -3.5, "PBEsol on the mesh": -3.44}, "η_in_HSE06": 0.92}, {"nucleus": "²⁷Al", "count": 2, "place_Å": "-2.25 -0.48 -3.55", "from_the_nearest_atom_with_the_most_spin_Å": 1.88, "neighbours": "4 N at 1.87 to 1.89 Å", "spin_on_each_atom": {"HSE06": 0.005, "DD-PBE0": 0.005, "r²SCAN": 0.002, "PBEsol": 0.006, "PBEsol on the mesh": 0.006}, "spin_in_its_sphere_in_HSE06": {"s": -0.003, "p": -0.003, "d": 0.005}, "isotropic_a_MHz": {"HSE06": -11.6, "DD-PBE0": -11.5, "r²SCAN": -11.5, "PBEsol": -9.04, "PBEsol on the mesh": -9.07}, "axial_b_MHz": {"HSE06": 0.8, "DD-PBE0": 0.8, "r²SCAN": 0.68, "PBEsol": 0.65, "PBEsol on the mesh": 0.67}, "principal_values_in_HSE06_MHz": [-12.6, -12.2, -9.98], "axis_of_b_in_HSE06": "-0.44 -0.25 0.86", "quadrupole_coupling_eQVzz/h_MHz": {"HSE06": 3.22, "DD-PBE0": 3.22, "r²SCAN": 2.97, "PBEsol": 2.78, "PBEsol on the mesh": 2.74}, "η_in_HSE06": 0.99}, {"nucleus": "²⁷Al", "count": 2, "place_Å": "-0.80 2.31 1.46", "from_the_nearest_atom_with_the_most_spin_Å": 3.14, "neighbours": "4 N at 1.78 to 1.92 Å", "spin_on_each_atom": {"HSE06": 0.0, "DD-PBE0": 0.0, "r²SCAN": 0.001, "PBEsol": 0.003, "PBEsol on the mesh": 0.003}, "spin_in_its_sphere_in_HSE06": {"s": -0.001, "p": -0.001, "d": 0.002}, "isotropic_a_MHz": {"HSE06": -3.03, "DD-PBE0": -2.99, "r²SCAN": -3.96, "PBEsol": -4.11, "PBEsol on the mesh": -4.26}, "axial_b_MHz": {"HSE06": 0.37, "DD-PBE0": 0.37, "r²SCAN": 0.38, "PBEsol": 0.45, "PBEsol on the mesh": 0.47}, "principal_values_in_HSE06_MHz": [-3.73, -3.07, -2.3], "quadrupole_coupling_eQVzz/h_MHz": {"HSE06": -6.81, "DD-PBE0": -6.8, "r²SCAN": -6.49, "PBEsol": -6.28, "PBEsol on the mesh": -6.29}, "η_in_HSE06": 0.86}, {"nucleus": "¹⁴N", "count": 2, "place_Å": "-5.36 -0.48 -1.63", "from_the_nearest_atom_with_the_most_spin_Å": 2.89, "neighbours": "4 Al at 1.88 to 1.89 Å", "spin_on_each_atom": {"HSE06": 0.03, "DD-PBE0": 0.03, "r²SCAN": 0.033, "PBEsol": 0.039, "PBEsol on the mesh": 0.037}, "spin_in_its_sphere_in_HSE06": {"s": 0.002, "p": 0.022}, "isotropic_a_MHz": {"HSE06": 1.57, "DD-PBE0": 1.54, "r²SCAN": 1.91, "PBEsol": 1.17, "PBEsol on the mesh": 1.27}, "core's_part_of_a_in_HSE06_MHz": -0.83, "axial_b_MHz": {"HSE06": 0.92, "DD-PBE0": 0.93, "r²SCAN": 1.01, "PBEsol": 1.1, "PBEsol on the mesh": 1.02}, "principal_values_in_HSE06_MHz": [3.41, 0.65, 0.64], "axis_of_b_in_HSE06": "1.00 -0.04 -0.03", "quadrupole_coupling_eQVzz/h_MHz": {"HSE06": -0.08, "DD-PBE0": -0.08, "r²SCAN": -0.08, "PBEsol": -0.04, "PBEsol on the mesh": -0.05}}], "agreement_between_methods": {"about": "Each is against HSE06. The overlap is 1 − Σ|s − s′|/Σ(|s| + |s′|) over all atoms, and is 1 where their spins are the same. The counts and the mean are over the shells above that have a principal value of 5 MHz or more in HSE06, and the mean is of the changes' sizes, in the principal value whose axis lies nearest to that of HSE06's largest. DD-PBE0 has nearly HSE06's share of exact exchange in this host, so their agreement is little test.", "DD-PBE0": {"overlap_of_the_atoms'_spins": 1.0, "shells_with_the_same_sign_of_a": "5 of 5", "same_strongest_shell": true, "mean_change_in_the_largest_principal_value_percent": 1}, "r²SCAN": {"overlap_of_the_atoms'_spins": 0.95, "shells_with_the_same_sign_of_a": "5 of 5", "same_strongest_shell": true, "mean_change_in_the_largest_principal_value_percent": 9}, "PBEsol": {"overlap_of_the_atoms'_spins": 0.87, "shells_with_the_same_sign_of_a": "5 of 5", "same_strongest_shell": true, "mean_change_in_the_largest_principal_value_percent": 18}}, "host_crystal": {"space_group": "P6_3mc", "primitive_cell_Å": ["3.1071 0.0000 0.0000", "-1.5536 2.6908 0.0000", "0.0000 0.0000 4.9789"], "supercell_matrix": [[-4, 0, 0], [1, -2, 2], [2, 5, 0]], "nearest_image_Å": 12.4}, "run_times": ["a rough start in PBEsol or PBEsol+U, an HSE06 relaxation, and the couplings in HSE06 and then in the three other methods, and in PBEsol on a mesh, in VASP (159 atoms): 2,545 s on 16 vCPUs (AMD EPYC)."]}